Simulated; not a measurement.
{"series": "Zn adatoms at steps of Zn", "what_changes": "the step", "about": "These values are gathered from the members' own records, and the series may have further members that aren't given here. A pair of members is compared in the methods that have both. The methods disagree on it if two put it in opposite orders, each by more than any stated margin, and it's otherwise too close to tell if one is within that margin. Signs are counted likewise. A percentage is null where the mean size is within the margin. Agreement between methods doesn't show that they're right.", "quantities": [{"quantity": "barrier for hopping along the step's foot, in eV", "methods_and_checks": ["Plane-wave PAW in the DFT code. Sites and paths were searched on a learned potential that was corrected to each member's first method, and were converged in every semilocal one, while any hybrid's values are single points. The steps lie only four to six rows apart, and wider terraces weren't tried. That, the slab's thinness and its k-mesh can each move a small value by a large part of itself. A barrier for hopping is the highest saddle on the lowest route that was found from the adatom's lowest site to a copy of it, less that site's energy. Against 5 measured barriers along steps, r²SCAN+rVV10's median error is 35% (0.27 eV), and against 10 measured Ehrlich–Schwoebel barriers it is 0.15 eV (120% of their mean size), with 0.68 eV the worst. PBEsol's are 39% and 136%, and RPBE's 30% and 98%. Always guessing the median measured value would err by 18% and 0.05 eV (44%), so both miss our marks. It was noticed afterwards that one measured descent probably counts from a trap at the step's brink. Counted so, r²SCAN+rVV10's median error falls to 0.10 eV (85%), which still misses. Real steps have kinks, at which descent can be easier."], "members": [{"member": "a B step (with a triangular microfacet) of Zn(0001)", "r²SCAN+rVV10": 0.278, "PBEsol": 0.279, "RPBE": 0.199}, {"member": "an A step (with a square microfacet) of Zn(0001)", "r²SCAN+rVV10": 0.213, "PBEsol": 0.205, "RPBE": 0.139}], "agreement": {"margin": 0.02, "all methods": {"on_each_member's_sign": {"agree": 2, "disagree": 0}, "on_each_pair's_order": {"agree": 1, "disagree": 0}}, "PBEsol against r²SCAN+rVV10": {"on_each_member's_sign": {"agree": 2, "disagree": 0}, "on_each_pair's_order": {"agree": 1, "disagree": 0}, "mean_difference": -0.0035, "mean_absolute_difference_as_percent_of_the_mean_size": 1.8, "mean_absolute_difference_in_changes_between_members_as_percent_of_their_mean_size": 13.8}, "RPBE against r²SCAN+rVV10": {"on_each_member's_sign": {"agree": 2, "disagree": 0}, "on_each_pair's_order": {"agree": 1, "disagree": 0}, "mean_difference": -0.0765, "mean_absolute_difference_as_percent_of_the_mean_size": 31.2, "mean_absolute_difference_in_changes_between_members_as_percent_of_their_mean_size": 7.7}}}, {"quantity": "Ehrlich–Schwoebel barrier, by a hop, in eV", "methods_and_checks": ["Plane-wave PAW in the DFT code. Sites and paths were searched on a learned potential that was corrected to each member's first method, and were converged in every semilocal one, while any hybrid's values are single points. The steps lie only four to six rows apart, and wider terraces weren't tried. That, the slab's thinness and its k-mesh can each move a small value by a large part of itself. An Ehrlich–Schwoebel barrier is the descent's saddle less that of the terrace's hop. Against 5 measured barriers along steps, r²SCAN+rVV10's median error is 35% (0.27 eV), and against 10 measured Ehrlich–Schwoebel barriers it is 0.15 eV (120% of their mean size), with 0.68 eV the worst. PBEsol's are 39% and 136%, and RPBE's 30% and 98%. Always guessing the median measured value would err by 18% and 0.05 eV (44%), so both miss our marks. It was noticed afterwards that one measured descent probably counts from a trap at the step's brink. Counted so, r²SCAN+rVV10's median error falls to 0.10 eV (85%), which still misses. Real steps have kinks, at which descent can be easier."], "members": [{"member": "a B step (with a triangular microfacet) of Zn(0001)", "r²SCAN+rVV10": -0.021, "PBEsol": -0.047}, {"member": "an A step (with a square microfacet) of Zn(0001)", "r²SCAN+rVV10": 0.077, "PBEsol": 0.039}], "agreement": {"margin": 0.02, "PBEsol against r²SCAN+rVV10": {"on_each_member's_sign": {"agree": 2, "disagree": 0}, "on_each_pair's_order": {"agree": 1, "disagree": 0}, "mean_difference": -0.032, "mean_absolute_difference_as_percent_of_the_mean_size": 65.3, "mean_absolute_difference_in_changes_between_members_as_percent_of_their_mean_size": 12.2}}}, {"quantity": "Ehrlich–Schwoebel barrier, by exchange, in eV", "methods_and_checks": ["Plane-wave PAW in the DFT code. Sites and paths were searched on a learned potential that was corrected to each member's first method, and were converged in every semilocal one, while any hybrid's values are single points. The steps lie only four to six rows apart, and wider terraces weren't tried. That, the slab's thinness and its k-mesh can each move a small value by a large part of itself. An Ehrlich–Schwoebel barrier is the descent's saddle less that of the terrace's hop. Against 5 measured barriers along steps, r²SCAN+rVV10's median error is 35% (0.27 eV), and against 10 measured Ehrlich–Schwoebel barriers it is 0.15 eV (120% of their mean size), with 0.68 eV the worst. PBEsol's are 39% and 136%, and RPBE's 30% and 98%. Always guessing the median measured value would err by 18% and 0.05 eV (44%), so both miss our marks. It was noticed afterwards that one measured descent probably counts from a trap at the step's brink. Counted so, r²SCAN+rVV10's median error falls to 0.10 eV (85%), which still misses. Real steps have kinks, at which descent can be easier."], "members": [{"member": "a B step (with a triangular microfacet) of Zn(0001)", "r²SCAN+rVV10": 0.03, "PBEsol": -0.013}, {"member": "an A step (with a square microfacet) of Zn(0001)", "r²SCAN+rVV10": 0.105, "PBEsol": 0.056}], "agreement": {"margin": 0.02, "PBEsol against r²SCAN+rVV10": {"on_each_member's_sign": {"agree": 1, "disagree": 0, "too_close_to_tell": 1}, "on_each_pair's_order": {"agree": 1, "disagree": 0}, "mean_difference": -0.046, "mean_absolute_difference_as_percent_of_the_mean_size": 68.1, "mean_absolute_difference_in_changes_between_members_as_percent_of_their_mean_size": 8.0}}}, {"quantity": "energy at the step's foot, from the terrace, in eV", "methods_and_checks": ["Plane-wave PAW in the DFT code. Sites and paths were searched on a learned potential that was corrected to each member's first method, and were converged in every semilocal one, while any hybrid's values are single points. The steps lie only four to six rows apart, and wider terraces weren't tried. That, the slab's thinness and its k-mesh can each move a small value by a large part of itself. It is negative where the step's foot binds the adatom more strongly than the terrace does. It wasn't checked against measurements."], "members": [{"member": "a B step (with a triangular microfacet) of Zn(0001)", "r²SCAN+rVV10": -0.79, "PBEsol": -0.745, "RPBE": -0.32}, {"member": "an A step (with a square microfacet) of Zn(0001)", "r²SCAN+rVV10": -0.899, "PBEsol": -0.854}], "agreement": {"margin": 0.02, "all methods": {"on_each_member's_sign": {"agree": 2, "disagree": 0}, "on_each_pair's_order": {"agree": 1, "disagree": 0}}, "PBEsol against r²SCAN+rVV10": {"on_each_member's_sign": {"agree": 2, "disagree": 0}, "on_each_pair's_order": {"agree": 1, "disagree": 0}, "mean_difference": 0.045, "mean_absolute_difference_as_percent_of_the_mean_size": 5.3, "mean_absolute_difference_in_changes_between_members_as_percent_of_their_mean_size": 0.0}}}, {"quantity": "adsorption energy at the step's foot, in eV", "methods_and_checks": ["Plane-wave PAW in the DFT code. Sites and paths were searched on a learned potential that was corrected to each member's first method, and were converged in every semilocal one, while any hybrid's values are single points. The steps lie only four to six rows apart, and wider terraces weren't tried. That, the slab's thinness and its k-mesh can each move a small value by a large part of itself. An adsorption energy is from the clean slab and the free atom, and is negative where the atom binds. Against 26 measured adsorption energies of metal atoms, nearly all on metals, r²SCAN+rVV10's median error is 26% (0.53 eV; always guessing the measured median gives 15%), and it binds too strongly in 21. That misses our mark of 10%."], "members": [{"member": "a B step (with a triangular microfacet) of Zn(0001)", "r²SCAN+rVV10": -1.311, "PBEsol": -1.226, "RPBE": -0.43}, {"member": "an A step (with a square microfacet) of Zn(0001)", "r²SCAN+rVV10": -1.428, "PBEsol": -1.33, "RPBE": -0.58}], "agreement": {"margin": 0.02, "all methods": {"on_each_member's_sign": {"agree": 2, "disagree": 0}, "on_each_pair's_order": {"agree": 1, "disagree": 0}}, "PBEsol against r²SCAN+rVV10": {"on_each_member's_sign": {"agree": 2, "disagree": 0}, "on_each_pair's_order": {"agree": 1, "disagree": 0}, "mean_difference": 0.0915, "mean_absolute_difference_as_percent_of_the_mean_size": 6.7, "mean_absolute_difference_in_changes_between_members_as_percent_of_their_mean_size": 11.1}, "RPBE against r²SCAN+rVV10": {"on_each_member's_sign": {"agree": 2, "disagree": 0}, "on_each_pair's_order": {"agree": 1, "disagree": 0}, "mean_difference": 0.865, "mean_absolute_difference_as_percent_of_the_mean_size": 63.1, "mean_absolute_difference_in_changes_between_members_as_percent_of_their_mean_size": 28.2}}}]}